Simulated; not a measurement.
{"formula": "La3RhSe2", "space_group": "I4/mmm", "property": "Bader charges", "method": {"name": "r²SCAN+rVV10, with Bader's analysis of the density", "program": "our DFT code", "known_error": "In our tests on over 100 crystals, our DFT code's and VASP's mean charges of an element differed by 0.01 e in the median, and by about 0.3 e at most, in perchlorates, where our DFT code's match a calculation with all the electrons."}, "notes": ["A Bader charge is not an oxidation state: in a salt it's usually smaller, and in an alloy it also counts how the atoms share the space.", "Our own script averages the atoms' charges, and gives any maximum of the density on a bond between two like atoms of a non-metal or metalloid to those atoms.", "Electrons between the atoms, as in an electride, count as an atom's unless the density has a maximum there."], "values": {"mean_charges_e": {"La": 1.52, "Rh": -1.75, "Se": -1.41}, "mean_basin_volumes_Å3": {"La": 23.0, "Rh": 32.2, "Se": 32.8}}, "structure": {"cell": {"a": 4.325, "c": 17.834}, "sites": [["La", "2a", 0, 0, 0], ["La", "4e", 0, 0, 0.3464], ["Rh", "2b", 0, 0, 0.5], ["Se", "4e", 0, 0, 0.1715]], "relaxed_in": "r²SCAN+rVV10", "starting_structure": "a calculated one from the Alexandria database"}, "ground_state": {"method": "r²SCAN+rVV10", "program": "our DFT code", "energy_above_hull_meV_per_atom": 50, "magnetic_order": "none"}, "run_times": {"this_property": ["Our DFT code, r²SCAN+rVV10 single point with Bader charges (6 atoms, 512 k-points): 22 s on 4 vCPUs (AMD EPYC)."]}}